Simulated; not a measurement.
{"formula": "Fe23O25", "space_group": "P-1", "property": "band gap and magnetic moments under pressure", "method": {"name": "r²SCAN+U (U = 2.5 eV on Fe), from cells of slightly less and more volume with the shape and atoms relaxed, at 0 K", "program": "dft", "known_error": "In our tests of r²SCAN on nine mostly stiff crystals without moments, the gap's dE/d ln V was on average 1.0 eV from the measured one and its dE/dP 7 meV per GPa, though a soft crystal's error per GPa can be many times that, and those tests say nothing of a magnet's slopes."}, "notes": ["The remaining notes are on the crystal's structure and ground state.", "In our tests on oxides, the gap in r²SCAN with a U missed measured ones by 0.5 eV on average, and was about as often too wide as too narrow.", "r²SCAN+U can choose the wrong magnetic order, or give one to a crystal that really has none."], "caution": "The crystal's structure or ground state is in some doubt; see the notes after the results.", "structure": {"cell": {"a": 6.769, "b": 6.731, "c": 11.873, "alpha": 87.49, "beta": 74.14, "gamma": 72.7}, "sites": [["Fe", "1a", 0, 0, 0], ["Fe", "2i", 0.0352, 0.417, 0.8745], ["Fe", "2i", 0.1164, 0.1835, 0.6397], ["Fe", "2i", 0.1549, 0.6088, 0.5279], ["Fe", "2i", 0.1975, 0.0046, 0.3885], ["Fe", "2i", 0.2303, 0.3982, 0.2798], ["Fe", "2i", 0.2683, 0.8145, 0.1603], ["Fe", "2i", 0.3139, 0.2042, 0.0428], ["Fe", "2i", 0.3524, 0.5991, 0.9158], ["Fe", "2i", 0.3736, 0.9937, 0.7955], ["Fe", "2i", 0.4311, 0.4163, 0.6811], ["Fe", "2i", 0.4833, 0.803, 0.56], ["O", "1h", 0.5, 0.5, 0.5], ["O", "2i", 0.0241, 0.6968, 0.959], ["O", "2i", 0.0549, 0.1073, 0.819], ["O", "2i", 0.116, 0.4728, 0.6985], ["O", "2i", 0.1603, 0.9038, 0.5594], ["O", "2i", 0.1867, 0.3067, 0.4636], ["O", "2i", 0.2379, 0.6829, 0.3368], ["O", "2i", 0.2932, 0.0988, 0.2242], ["O", "2i", 0.3193, 0.4867, 0.097], ["O", "2i", 0.341, 0.9201, 0.9694], ["O", "2i", 0.3965, 0.2903, 0.8454], ["O", "2i", 0.423, 0.6982, 0.7366], ["O", "2i", 0.4539, 0.1092, 0.6289]], "relaxed_in": "r²SCAN+U (U = 2.5 eV on Fe)", "starting_structure": "a calculated one from the Materials Project"}, "values": {"gap_slope_with_pressure_meV_per_GPa": -6.8, "gap_slope_with_log_volume_eV": 1.14, "least_direct_gap_slope_with_log_volume_eV": null, "log_moment_slope_with_log_volume": 0.1, "hydrostatic_bulk_modulus_GPa": 169}, "measured": ["Measured on Fe0.92O (alloy, NaCl structure (B1), Fm-3m): bulk modulus 147 GPa (298 K, isothermal, hydrostatic in neon, pressure derivative fixed at 4, x-ray diffraction compression).", "Measured on Fe0.92O (alloy, rock-salt (B1), Fm-3m): bulk modulus 147 GPa (298 K, isothermal, pressure derivative fixed at 4, diamond-anvil x-ray diffraction)."], "ground_state": {"method": "r²SCAN+U", "program": "dft", "energy_above_hull_meV_per_atom": 46, "band_gap_eV": 1.06, "magnetic_order": "ferrimagnetic", "kind_of_order_is_decided_in_this_method": false}, "notes_on_the_results": {"notes": ["With 2% less and more volume (steps of 0.02 in ln V), and the shape and atoms relaxed, in the same magnetic order, the pressure changes by +3.55 and −3.22 GPa, which is a bulk modulus of 169 GPa. Each 1% of volume changes a by 0.29%, b by 0.29% and c by 0.41%, and the angles too.", "The r²SCAN+U gap changes by −21 meV when squeezed and by +25 meV when stretched, so dE/d ln V is 1.14 eV and dE/dP is −6.8 meV per GPa.", "The least direct gap is given no slope, since the cell folds the bands of a smaller one.", "The integral of the spin density's size, which is 1.87 μB per atom, changes by −0.20% when squeezed and by +0.19% when stretched, so d ln m/d ln V is 0.10. The net moment doesn't change.", "The remaining notes are on the crystal's structure and ground state.", "Started from a learned potential's guess instead, DFT relaxes the crystal into another form, with space group P-1 and 10.42 Å³ per atom, which is 10 meV per atom lower, and which the energy above the hull doesn't count.", "The lowest calculated mixture of competing phases rests on the fitted energy of Fe, with which that metal's compounds are usually off by 0.1 eV for each of its atoms, and seldom by over 0.3. Alloys and other metal-rich compounds of Fe are left out in r²SCAN+U, and one of them might lower the mixture.", "The magnetic order is undecided, since a search that included doubled cells couldn't be completed, and an order in one may lie lower.", "In its magnetic order, a distortion shifts atoms by up to 0.03 Å, which is averaged out in the structure that is given."]}, "run_times": {"this_property": ["r²SCAN+U relaxation in a fixed cell, 9 runs (48 atoms, 90 k-points, spin-polarised): from 5.1 min (2 steps) to 24 min (8 steps) on 16 vCPUs, summing to 2.4 h.", "r²SCAN+U single point with band energies, 3 runs (48 atoms, 90 k-points, bands at 43 k-points, spin-polarised): 3.2 to 4.0 min each on 16 vCPUs (AMD EPYC), summing to 11 min.", "Together these used 42 vCPU-hours."]}}